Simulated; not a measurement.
{"material": "amorphous Si₅₃H₄₇ at 1.778 g/cm³", "family": "covalent amorphous films", "design": {"base": "Si", "second": "H", "second_percent": 47, "third": null, "third_percent": 0, "fourth": null, "fourth_percent": 0, "packing": 87}, "nominal_atomic_percent": {"H": 47.0, "Si": 53.0}, "method": "One cell of this glass, which learned potentials quenched from the melt and DFT then relaxed. One cell's values scatter about the glass's. Springs hindered gas molecules from forming while it was hot, and where there is Si they also hinder any O from bonding to C or H. The density is an input. So fast a quench leaves far more dangling bonds than a real film has, and the composition may really crystallise or unmix. VASP then calculated the cells in r²SCAN+rVV10 at one k-point, without spin. A cell counts as relaxed if no force is over 0.15 eV/Å. A learned potential proposes how the ions follow a strain or a field, and directions in which it slides are pinned. That can leave one cell's modulus a fifth too high. The moduli are Voigt's averages, an upper bound. Neighbours are counted within 0.4 Å of the sum of their covalent radii but not across four-membered rings, and their means are over the atoms other than hydrogen. The mean bond length averages each kind of bond's median, and leaves out bonds to hydrogen. The formation energy is from the elements' crystals and molecules, whose runs had their own cutoff and k-meshes, with no correction. The electrons' responses are plain r²SCAN's. The spectrum is of independent electrons on a finer mesh, with the empty bands raised by HSE06's shift. The index is at 633 nm, from ε∞ in a finite field, with that spectrum's dispersion. A defect's absorption can pull a cell's index below √ε∞.", "check_against_measurements": {"summary": "Against measurements on deposited films, at their measured densities, this method's mean error, and its root-mean-square error in a change, were: Young's modulus 15% high and 31% (9 cases, and 4 with no value); index 31% high and 76% (10 cases, and 7 with no value); dielectric constant κ 4% low and 23% (13 cases, and 1 with no value). Over amorphous materials of all sorts, they were 1% high and 2% for 50 bond lengths, and 1% high and 13% for 53 coordination numbers. The index did no better than predicting no change. No formation energy or thermal conductivity was compared.", "properties": {"Young's modulus": {"bar": "missed, with an error in a change of 31%, against a bar of 22% and 143% for predicting no change", "least_change_taken_as_resolved": "37%"}, "dielectric constant κ": {"bar": "missed, with an error in a change of 23%, against a bar of 15% and 40% for predicting no change", "least_change_taken_as_resolved": "27%"}, "mean bond length": {"bar": "missed, with an error in a change of 2.7% among films, against a bar of 2% and 22% for predicting no change", "least_change_taken_as_resolved": "4%"}, "mean coordination number": {"bar": "missed, with an error in a change of 13% (15% among films), against a bar of 10% and 69% for predicting no change", "least_change_taken_as_resolved": "17%"}}, "failed": {"refractive index": "an error in a change of 76%, against a bar of 3.5% and 18% for predicting no change"}}, "atoms_in_the_cell": {"H": 70, "Si": 79}, "density_g_per_cm3": 1.778, "youngs_modulus_gpa": 54.226, "mean_coordination": 4.0, "mean_bond_length_angstrom": 2.347, "formation_energy_ev_per_atom": 0.144, "pressure_gpa": 0.998, "static_dielectric_constant": 8.13, "refractive_index": 2.862, "bulk_modulus_gpa": 35.473, "shear_modulus_gpa": 21.774, "electronic_dielectric_constant": 6.917, "hse06_gap_between_levels_at_gamma_ev": 2.273, "failures": [], "structure_from_the_learned_potential": {"cubic_cell_side_angstrom": 12.883, "positions_angstrom": {"H": [[8.274, 7.272, 10.297], [0.426, 6.889, 2.066], [8.168, 9.625, 5.655], [10.208, 11.333, 12.271], [10.479, 0.76, 10.944], [3.762, 11.747, 12.681], [6.228, 6.965, 11.384], [11.962, 9.798, 12.355], [1.338, 11.671, 0.055], [6.554, 10.604, 1.228], [10.485, 7.29, 0.449], [8.229, 1.477, 5.821], [3.007, 3.409, 12.667], [3.024, 10.023, 11.172], [11.819, 4.563, 0.695], [9.578, 3.108, 3.747], [4.168, 5.356, 4.754], [8.282, 1.644, 1.879], [5.857, 5.295, 6.29], [8.327, 3.624, 0.28], [6.001, 11.562, 6.673], [5.757, 12.511, 1.03], [4.326, 2.99, 4.809], [3.313, 8.688, 2.299], [4.811, 0.571, 5.883], [6.94, 6.944, 2.178], [12.097, 12.06, 12.052], [4.095, 12.666, 8.374], [0.812, 1.823, 9.26], [9.833, 7.038, 3.789], [5.167, 9.848, 12.196], [6.303, 0.273, 10.342], [9.756, 4.542, 1.839], [7.899, 3.9, 7.131], [7.426, 1.468, 8.608], [2.981, 2.565, 10.808], [7.936, 7.461, 4.637], [9.488, 9.274, 10.782], [1.554, 0.98, 7.225], [4.677, 11.53, 10.349], [10.758, 0.628, 6.769], [5.447, 4.647, 9.571], [5.013, 2.391, 9.563], [2.814, 1.289, 5.199], [8.174, 6.4, 12.609], [7.07, 3.385, 9.894], [7.062, 9.179, 10.741], [4.324, 10.206, 7.808], [10.824, 11.359, 10.527], [1.292, 9.379, 1.307], [5.77, 4.621, 3.585], [8.07, 9.227, 12.881], [0.551, 11.86, 1.9], [0.991, 8.41, 12.284], [1.499, 5.54, 10.755], [5.547, 10.004, 9.169], [2.101, 12.042, 6.95], [7.982, 4.96, 2.944], [6.583, 8.943, 6.677], [6.953, 1.945, 12.033], [11.585, 8.434, 1.548], [5.608, 8.407, 0.939], [5.136, 11.441, 2.486], [1.753, 10.536, 3.098], [8.197, 11.467, 7.2], [2.646, 12.758, 1.27], [1.487, 6.212, 12.684], [9.587, 2.49, 9.559], [3.017, 2.399, 8.523], [4.645, 8.078, 10.391]], "Si": [[8.254, 11.313, 8.678], [9.436, 12.17, 3.883], [10.645, 6.865, 5.026], [11.042, 2.36, 9.265], [11.877, 5.014, 4.205], [5.582, 2.291, 12.524], [2.079, 0.745, 4.028], [5.211, 6.4, 7.056], [11.15, 3.892, 7.531], [12.109, 11.512, 2.461], [10.771, 7.588, 8.455], [4.14, 5.78, 1.283], [1.181, 6.475, 7.014], [7.02, 7.856, 7.586], [10.366, 0.042, 1.884], [2.473, 11.34, 4.112], [11.378, 9.353, 2.684], [2.102, 7.995, 8.707], [0.612, 9.596, 9.574], [1.815, 10.787, 6.225], [9.15, 6.874, 6.972], [2.176, 2.896, 0.901], [2.807, 6.884, 12.628], [1.474, 11.885, 9.912], [2.649, 8.889, 0.985], [12.279, 5.77, 8.329], [1.531, 7.451, 4.917], [7.061, 5.817, 11.814], [4.296, 5.363, 8.961], [12.431, 3.134, 10.998], [11.197, 4.625, 12.224], [7.69, 8.907, 4.452], [10.506, 11.338, 9.086], [1.789, 4.267, 6.346], [11.735, 1.898, 2.023], [12.575, 3.365, 5.684], [3.133, 1.084, 1.981], [12.295, 8.583, 4.688], [3.914, 7.828, 5.621], [11.329, 0.391, 8.129], [11.03, 6.954, 11.99], [0.603, 12.569, 12.017], [6.79, 4.151, 2.618], [3.521, 7.102, 10.345], [7.694, 0.606, 4.736], [0.256, 1.895, 0.021], [9.202, 3.392, 11.982], [12.708, 1.42, 4.222], [0.732, 0.609, 8.397], [7.614, 0.449, 9.672], [3.373, 4.114, 4.626], [3.274, 9.332, 7.235], [11.653, 12.216, 4.662], [4.24, 1.796, 10.675], [3.776, 10.295, 12.418], [3.734, 12.529, 9.81], [10.544, 3.751, 2.8], [8.937, 4.709, 7.841], [2.605, 3.821, 8.429], [5.415, 0.984, 1.523], [12.412, 10.453, 6.037], [5.858, 4.469, 0.454], [7.981, 10.384, 0.925], [0.869, 4.599, 9.803], [5.551, 7.499, 2.115], [4.738, 11.034, 3.851], [2.526, 4.571, 2.499], [7.138, 1.855, 2.823], [12.615, 8.709, 11.582], [9.631, 7.837, 10.439], [8.08, 4.435, 10.179], [0.859, 6.013, 3.194], [9.179, 12.179, 0.051], [11.722, 9.68, 8.107], [9.098, 10.002, 2.948], [9.089, 1.07, 11.405], [6.919, 9.485, 9.303], [5.767, 12.391, 5.468], [5.374, 8.814, 4.056]]}}, "structure_relaxed_by_dft": {"cubic_cell_side_angstrom": 12.883, "positions_angstrom": {"H": [[8.299, 7.268, 10.255], [0.443, 6.916, 2.049], [8.072, 9.823, 5.657], [10.205, 11.304, 12.269], [10.485, 0.724, 10.96], [3.77, 11.714, 12.764], [6.24, 6.969, 11.385], [11.906, 9.808, 12.351], [1.297, 11.63, 0.043], [6.55, 10.601, 1.242], [10.514, 7.269, 0.48], [8.202, 1.462, 5.83], [3.035, 3.468, 12.664], [2.945, 10.032, 11.23], [11.863, 4.564, 0.676], [9.63, 3.081, 3.765], [4.137, 5.407, 4.757], [8.256, 1.638, 1.863], [5.885, 5.287, 6.278], [8.337, 3.622, 0.292], [5.995, 11.484, 6.633], [5.763, 12.516, 0.987], [4.348, 3.022, 4.803], [3.29, 8.61, 2.341], [4.785, 0.516, 5.876], [6.978, 6.899, 2.202], [12.05, 12.11, 12.013], [4.142, 12.645, 8.381], [0.812, 1.852, 9.2], [9.82, 7.112, 3.795], [5.112, 9.784, 12.216], [6.298, 0.287, 10.354], [9.759, 4.548, 1.83], [7.892, 3.892, 7.149], [7.449, 1.491, 8.605], [2.937, 2.511, 10.833], [7.972, 7.565, 4.768], [9.511, 9.292, 10.785], [1.496, 0.979, 7.152], [4.683, 11.513, 10.408], [10.736, 0.616, 6.769], [5.47, 4.647, 9.553], [5.002, 2.4, 9.569], [2.828, 1.313, 5.18], [8.215, 6.398, 12.625], [7.064, 3.374, 9.897], [7.064, 9.178, 10.715], [4.328, 10.234, 7.796], [10.8, 11.345, 10.535], [1.238, 9.276, 1.369], [5.75, 4.638, 3.555], [8.078, 9.23, 12.87], [0.546, 11.882, 1.908], [0.977, 8.439, 12.319], [1.493, 5.536, 10.765], [5.51, 9.994, 9.136], [2.173, 12.066, 6.974], [8.007, 4.928, 2.965], [6.589, 8.914, 6.607], [6.966, 1.931, 12.038], [11.556, 8.412, 1.58], [5.677, 8.378, 0.914], [5.09, 11.459, 2.444], [1.706, 10.526, 3.128], [8.188, 11.532, 7.193], [2.634, 12.763, 1.248], [1.49, 6.135, 12.696], [9.589, 2.493, 9.569], [3.03, 2.386, 8.547], [4.663, 8.072, 10.403]], "Si": [[8.225, 11.335, 8.672], [9.441, 12.181, 3.882], [10.639, 6.888, 5.025], [11.036, 2.34, 9.254], [11.878, 5.052, 4.186], [5.59, 2.285, 12.513], [2.083, 0.754, 4.019], [5.23, 6.392, 7.047], [11.155, 3.884, 7.529], [12.1, 11.522, 2.449], [10.8, 7.581, 8.471], [4.168, 5.765, 1.264], [1.202, 6.476, 7.023], [7.028, 7.864, 7.573], [10.361, 0.059, 1.883], [2.458, 11.34, 4.112], [11.377, 9.359, 2.701], [2.114, 8.0, 8.715], [0.609, 9.605, 9.58], [1.84, 10.818, 6.25], [9.162, 6.862, 6.993], [2.197, 2.924, 0.882], [2.793, 6.855, 12.63], [1.48, 11.906, 9.906], [2.613, 8.833, 1.03], [12.297, 5.76, 8.321], [1.536, 7.444, 4.925], [7.095, 5.831, 11.816], [4.305, 5.359, 8.96], [12.432, 3.125, 10.975], [11.208, 4.625, 12.212], [7.672, 8.991, 4.488], [10.478, 11.317, 9.093], [1.792, 4.265, 6.347], [11.745, 1.909, 1.999], [12.568, 3.385, 5.666], [3.126, 1.091, 1.965], [12.303, 8.594, 4.717], [3.932, 7.839, 5.615], [11.314, 0.364, 8.122], [11.036, 6.955, 11.999], [0.584, 12.56, 12.012], [6.796, 4.148, 2.62], [3.534, 7.098, 10.354], [7.679, 0.592, 4.732], [0.283, 1.899, 0.003], [9.209, 3.391, 11.988], [12.708, 1.425, 4.207], [0.718, 0.617, 8.362], [7.611, 0.474, 9.683], [3.376, 4.135, 4.626], [3.287, 9.339, 7.239], [11.655, 12.225, 4.659], [4.228, 1.786, 10.678], [3.731, 10.263, 12.473], [3.761, 12.51, 9.82], [10.555, 3.757, 2.792], [8.936, 4.694, 7.859], [2.619, 3.805, 8.42], [5.406, 0.976, 1.513], [12.442, 10.487, 6.052], [5.897, 4.461, 0.44], [7.979, 10.393, 0.914], [0.883, 4.595, 9.795], [5.598, 7.469, 2.092], [4.717, 11.014, 3.805], [2.536, 4.58, 2.492], [7.119, 1.846, 2.824], [12.605, 8.724, 11.599], [9.647, 7.849, 10.442], [8.081, 4.424, 10.187], [0.87, 6.03, 3.173], [9.193, 12.178, 0.052], [11.719, 9.686, 8.098], [9.099, 10.011, 2.945], [9.098, 1.064, 11.42], [6.893, 9.494, 9.278], [5.753, 12.346, 5.446], [5.377, 8.801, 4.015]]}}, "run_times": ["melt and quenches on learned NEPs in LAMMPS, and an anneal on PET-MAD-S 1.6, 6 runs (149 atoms): 4,325 to 11,010 s each on 4 vCPUs (AMD EPYC, Intel Xeon).", "r²SCAN+rVV10 relaxation in VASP, 6 runs (149 atoms): 244 to 757 s each on 16 vCPUs (AMD EPYC, Intel Xeon).", "r²SCAN response to a field in VASP, 4 runs (149 atoms): 1,139 to 1,636 s each on 16 vCPUs (AMD EPYC).", "r²SCAN+rVV10 force constants in VASP, 4 runs (149 atoms): 489 to 907 s each on 16 vCPUs (AMD EPYC).", "r²SCAN+rVV10 elastic constants in VASP, 6 runs (149 atoms): 583 to 928 s each on 16 vCPUs (AMD EPYC, Intel Xeon).", "HSE06 levels in VASP, 4 runs (149 atoms): 64 to 101 s each on 16 vCPUs (AMD EPYC, Intel Xeon).", "r²SCAN optical spectrum in VASP, 4 runs (149 atoms): 318 to 424 s each on 16 vCPUs (AMD EPYC, Intel Xeon)."]}